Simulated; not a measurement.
{"formula": "LiAuF6", "space_group": "R-3", "property": "electronic permittivity and Born charges", "method": {"name": "HSE06 perturbation theory, with the ions held, on the structure from r²SCAN", "program": "dft", "known_error": "In our tests of HSE06 on 19 crystals without moments, the electronic permittivity was typically 2% from the measured one, and at worst 35% too low."}, "notes": ["The indices and the reflectance, at normal incidence, hold well below the gap and above the vibrations, and the polarisability is by Clausius and Mossotti's relation. A single permittivity is a mean over directions, and the single index and the reflectance follow from the mean electronic permittivity. The principal indices are listed lowest first, and the birefringence is their spread.", "Tensors have x along a and y in the plane of a and b, and a Born tensor is that of the atom at its site's listed position, with a row for each direction of the field.", "The structure's stability wasn't tested in HSE06.", "The values leave out spin–orbit coupling.", "The remaining notes are on the crystal's structure and ground state.", "In our tests on compounds of Rh, Ir, Pd, Pt or Au with oxygen or a halogen, the gap in r²SCAN was typically 30 to 50% narrower than HSE06's, which may itself be too wide."], "values": {"electronic_permittivity": 2.63, "refractive_index": 1.62, "principal_refractive_indices": [1.62, 1.62, 1.625], "birefringence": 0.005, "reflectance_below_the_gap": 0.056, "electronic_polarisability_Å3_per_formula_unit": 8.15, "electronic_permittivity_tensor": [[2.62, 0, 0], [0, 2.62, 0], [0, 0, 2.64]], "born_charges_e": [{"site": "Li", "mean": 1.4, "tensor": [[1.32, -0.4, 0], [0.4, 1.32, 0], [0, 0, 1.58]]}, {"site": "Au", "mean": 3.14, "tensor": [[3.21, 0.06, 0], [-0.06, 3.21, 0], [0, 0, 3.0]]}, {"site": "F", "mean": -0.76, "tensor": [[-0.7, -0.3, 0.4], [-0.42, -0.81, 0.46], [0.41, 0.39, -0.76]]}]}, "structure": {"cell": {"a": 4.961, "c": 13.644}, "sites": [["Li", "3a", 0, 0, 0], ["Au", "3b", 0, 0, 0.5], ["F", "18f", 0.0125, 0.3615, 0.248]], "relaxed_in": "r²SCAN", "starting_structure": "a calculated one from the Materials Project"}, "ground_state": {"method": "r²SCAN", "program": "dft", "energy_above_hull_meV_per_atom": 0, "magnetic_order": "none"}, "run_times": {"this_property": ["HSE06 single point (8 atoms, 4×4×4 k-mesh): 10 s on 16 vCPUs (Intel Xeon).", "HSE06 DFPT permittivity and Born charges with their ground state (8 atoms, 4×4×4 k-mesh, further k-points of its own for the field's response): 90 s on 16 vCPUs (Intel Xeon).", "Together these used 27 vCPU-minutes."]}}